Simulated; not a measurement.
{"formula": "Ca2ScVO6", "space_group": "P2_1/c", "property": "lattice thermal conductivity", "of": {"temperature_K": 300}, "method": {"name": "the phonons' Boltzmann equation with three-phonon, four-phonon and isotope scattering, and wave-like tunnelling between branches, on forces from r²SCAN", "program": "The DFT code, phono3py 4.13 and FourPhonon 1.3, with our own scripts for the force constants", "known_error": "In our test of r²SCAN near 300 K on 7 crystals with such strongly damped phonons, it was typically a factor of 1.4 from the measured value, and mostly too low."}, "notes": ["The crystal is taken as perfectly ordered, and any mixing of its elements on one kind of site, as in a solid solution, would usually lower the conductivity, and greatly if their masses differ widely.", "The conductivity is a mean over directions, for the perfect lattice as it is at 0 K, whether or not that survives to this temperature.", "The force constants were fitted to the forces in 70 randomly displaced supercells, with Born charges found by perturbation theory with r²SCAN.", "The strongest bonds set the cubic forces' share, which says little of a loosely held atom.", "The carriers' medians are weighted by the heat that each mode carries, and that of the free path needn't be the product of the other two. These medians follow whichever modes still carry the heat, so more scattering can raise them.", "Branches are counted from the lowest at each wavevector.", "The phonons' mesh has 315 wavevectors, and a listed mode's share of the heat is that of all its equivalent wavevectors together. The modes nearest Γ also stand for the longer waves that the mesh misses, so their shares, and those of the lowest frequencies, depend on the mesh.", "Tunnelling between branches is in the conductivity, and is left out of the shares of the heat and of the medians.", "Wavevectors q are in the reciprocal axes of the conventional cell.", "The remaining notes are on the crystal's structure and ground state.", "In our tests on thirteen oxides of pentavalent V, the gap in r²SCAN was from 13% narrower than the measured one to 30% wider, and more often wider."], "caution": "Some of these results are doubtful; see the notes after them.", "structure": {"cell": {"a": 5.381, "b": 5.513, "c": 9.353, "beta": 124.89}, "sites": [["Ca", "4e", 0.2607, 0.0487, 0.7495], ["Sc", "2a", 0, 0, 0], ["V", "2d", 0.5, 0, 0.5], ["O", "4e", 0.1796, 0.024, 0.2638], ["O", "4e", 0.2626, 0.6943, 0.0427], ["O", "4e", 0.3545, 0.2199, 0.0462]], "relaxed_in": "r²SCAN", "starting_structure": "a calculated one from the Alexandria database"}, "values": {"conductivity_W_per_m_K": 3.2, "conductivity_by_axis_W_per_m_K": {"a": 3.3, "b": 3.1, "c": 3.3}, "isotopically_pure_conductivity_W_per_m_K": 3.2, "conductivity_in_100_nm_grains_W_per_m_K": 3.0, "conductivity_by_axis_within_one_100_nm_grain_W_per_m_K": {"a": 3.0, "b": 2.9, "c": 3.0}, "frequency_below_which_heat_is_carried_in_100_nm_grains_cm-1": {"50%": 128, "90%": 318}, "percent_of_heat_by_the_lowest_three_branches_in_100_nm_grains": 46, "lattice_thermal_diffusivity_mm2_per_s": 1.1, "isochoric_heat_capacity_MJ_per_m3_K": 2.86, "heat_carriers": {"median_free_path_nm": 3.8, "median_speed_km_per_s": 3.3, "median_lifetime_ps": 1.3, "percent_of_heat_capacity_that_carries_half_the_heat": 1.8}, "frequency_below_which_heat_is_carried_cm-1": {"50%": 104, "90%": 303}, "percent_of_heat_by_frequency_cm-1": {"0 to 50": 13, "50 to 100": 35, "100 to 150": 13, "150 to 200": 13, "200 to 250": 9, "250 to 300": 6, "300 to 350": 4, "350 to 400": 2, "over 400": 5}, "percent_of_heat_by_branch": {"1": 18, "2": 18, "3": 16, "4": 2, "5": 2, "6": 2, "7 to 60": 43}, "modes_that_carry_the_most_heat": [{"branch": 3, "at": "q = (1/9, 0, −1/5)", "equivalent_wavevectors": 2, "frequency_cm-1": 68, "speed_km_per_s": 8.4, "lifetime_ps": 5.9, "percent_of_heat": 3.8}, {"branch": 3, "at": "q = (1/9, 0, 0)", "equivalent_wavevectors": 2, "frequency_cm-1": 69, "speed_km_per_s": 8.0, "lifetime_ps": 6.1, "percent_of_heat": 3.7}, {"branch": 3, "at": "q = (0, 0, 1/5)", "equivalent_wavevectors": 2, "frequency_cm-1": 76, "speed_km_per_s": 8.4, "lifetime_ps": 4.0, "percent_of_heat": 2.7}, {"branch": 3, "at": "q = (0, 1/7, 0)", "equivalent_wavevectors": 2, "frequency_cm-1": 72, "speed_km_per_s": 7.7, "lifetime_ps": 4.0, "percent_of_heat": 2.7}, {"branch": 2, "at": "q = (0, 1/7, 0)", "equivalent_wavevectors": 2, "frequency_cm-1": 46, "speed_km_per_s": 5.0, "lifetime_ps": 7.8, "percent_of_heat": 2.2}, {"branch": 2, "at": "q = (0, 0, 1/5)", "equivalent_wavevectors": 2, "frequency_cm-1": 43, "speed_km_per_s": 4.6, "lifetime_ps": 9.7, "percent_of_heat": 2.0}, {"branch": 1, "at": "q = (0, 0, 1/5)", "equivalent_wavevectors": 2, "frequency_cm-1": 36, "speed_km_per_s": 4.0, "lifetime_ps": 11, "percent_of_heat": 1.6}, {"branch": 2, "at": "q = (1/9, 1/7, −1/5)", "equivalent_wavevectors": 4, "frequency_cm-1": 58, "speed_km_per_s": 4.5, "lifetime_ps": 4.6, "percent_of_heat": 1.6}], "heat_capacity_weighted_anharmonic_linewidth_percent_of_frequency": 4.8, "cubic_forces_at_classical_thermal_displacements_percent_of_harmonic": 15, "four_phonon_percent_of_heat_carrying_phonons_scattering": 14, "tunnelling_percent_of_conductivity": 34}, "ground_state": {"method": "r²SCAN", "program": "dft", "energy_above_hull_meV_per_atom": 59, "magnetic_order": "none"}, "notes_on_the_results": {"notes": ["The conductivity would be 12% higher without four-phonon scattering, and 1% lower in the relaxation-time approximation.", "Our own correction for the longest sound waves, which phono3py's mesh samples poorly, gives 9% of the conductivity.", "The grains' walls are taken to scatter every phonon. The conductivity in grains includes 1.1 W/(m K) of tunnelling, which was calculated again with the walls' scattering added to the modes' widths. The values by axis within one grain include tunnelling.", "Tunnelling isn't calculated again for the mean values without four-phonon scattering and with one isotope of each element, but is held at 1.1 W/(m K).", "By the fitted force constants, the lowest optical mode at Γ is 93 cm⁻¹, moving the atoms mostly along b, with 45% of its kinetic energy on Ca, 32% on V and 18% on O; and the lowest mode of the waves that double the cell, at q = (0, 0, 1/2), is 81 cm⁻¹, moving the atoms mostly along a, with 28% of its kinetic energy on V, 28% on Ca, 25% on Sc and 20% on O. A mode can be low because its atoms are heavy, so these shares needn't show which atom is held most loosely.", "At 300 K its phonons are strongly damped. Heat then also shifts their frequencies, which is left out, and can change the value by a third or more.", "A separate calculation of its harmonic spectrum, by frozen waves, found no imaginary mode at its own wavevectors."]}, "run_times": {"this_property": ["Drawing of randomly displaced supercells: 2 s on 4 vCPUs (AMD EPYC).", "r²SCAN single point, 68 runs: from 5 s (80 atoms, 4 k-points) to 46 s (80 atoms, 2×2×2 k-mesh) on 16 vCPUs, summing to 17 min.", "r²SCAN single point, 6 runs (60 atoms, 6 k-points): 21 to 25 s each on 4 vCPUs (Intel Xeon), summing to 2.3 min.", "r²SCAN DFPT permittivity and Born charges with their ground state (20 atoms, 72 k-points, further k-points of its own for the field's response): 21 s on 16 vCPUs (Intel Xeon).", "phono3py and FourPhonon, phonon Boltzmann transport with three-phonon scattering and randomly sampled four-phonon processes, after a fit of force constants to given forces (20 atoms, 315 three-phonon q-points): 4.9 min on 16 vCPUs (AMD EPYC).", "Together these used 6.0 vCPU-hours."]}}